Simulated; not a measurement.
{"material": "AlN with Zn on 16.7% of the cation sites and Zr on 16.7% of the cation sites, as a (0001) film at +1% biaxial strain", "wanted": "its permittivity, stiffness and piezoelectric constants", "series": ["AlN with 8 X on cation sites and 8 Zr on cation sites, in a cell of 48 formula units, as a film at +1% strain: the element X changes", "AlN with 8 Zn on cation sites and 8 X on cation sites, in a cell of 48 formula units, as a film at +1% strain: the element X changes", "AlN with n Zn on cation sites and n Zr on cation sites, in a cell of 48 formula units, as a film at +1% strain: the number n changes", "AlN with 8 Zn on cation sites and 8 Zr on cation sites, in a cell of 48 formula units, as a film: the strain changes"], "method": "Plane-wave PAW DFT in our DFT code, at 0 K, in a neutral periodic cell of 48 formula units, Al32Zn8Zr8N48, with a smooth cutoff centred at 570 eV (510 in HSE06). Structures were searched with the learned potential PET-MAD, and relaxed on the forces of r²SCAN+rVV10. The cations are in one fixed quasi-random arrangement. The film is a bulk cell with no surfaces, whose plane is held at this strain from the same composition's stress-free wurtzite phase (positive is tensile). Its height is free. Values in r²SCAN, PBEsol and LDA are each relaxed again in that functional, on its own lattice. Gaps are between the last filled and the first empty level on four k-points that include Γ, after a search for lower electronic states, and HSE06's are on the r²SCAN+rVV10 structures. Optical permittivities and Born charges are by perturbation theory, on k-points that our DFT code refines. The ions' harmonic response, the stiffness and the Berry phases are by finite differences on the k-point (¼, ¼, ¼).", "definitions": "Permittivities are relative and at fixed strain, stiffnesses are at fixed field, and piezoelectric constants are the proper ones. All are those of one domain, with no part from moving walls, hopping defects or a change of phase. Axis 3 is c, from a cation to the anion that it bonds along c, and the tensors are averaged about it. d33f = e33/C33 and e31f = e31 − e33·C13/C33 are a clamped film's, kt² = e33²/(e33² + ε₀·ε33·C33), and the sound speed is the longitudinal one at open circuit. Stiffnesses are the slopes of the stress in the strained state, and C13 is that of σ3. The effective polar frequency is that at which one vibration with all the Born charges' strength would give the ions' part of the permittivity. The shifts are means along axis 3, for a field or a strain along it, and linearity is tested only there. Coordinations are Hoppe's effective ones.", "known_errors": ["Mean errors of r²SCAN+rVV10 against measurements at room temperature, with marks that were set beforehand: undoped wurtzites' stiffness, 5% on 15 values (mark 10%); undoped wurtzites' piezoelectric constants, 17% on 6 values (mark 20%); undoped wurtzites' static permittivity, 8% on 5 values (mark 15%); AlScN's stiffness, 5% on 14 values (mark 10%) and 8% on 6 changes with doping (mark 50%); AlScN's piezoelectric constants e, 10% on 11 values (mark 20%) and 22% on 2 changes with doping (mark 50%); AlScN's piezoelectric constants d, 13% on 7 values (mark 30%); d33 in wurtzite alloys other than AlScN, 57% on 4 values (mark 30%), which misses; their gain in d33, 37% on 6 changes with doping (mark 50%); AlN alloys' coupling, 36% on 7 values (mark 30%) and 65% on 2 changes with doping (mark 50%), which misses; AlN alloys' sound speed, 6% on 5 values (mark 7%) and 20% on 3 changes with doping (mark 50%); AlN alloys' static permittivity, 19% on 8 values (mark 20%); wurtzites' optical permittivity, 12% on 11 values (mark 10%) and 37% on 5 changes with doping (mark 50%), which misses.", "For AlN and its alloys alone, the sizes were off by these amounts: static permittivity −35 to +15% (9 values); constants e −13 to +24% (14 values); constants d −22 to +28% (9 values); coupling −4 to +94% (7 values); stiffness −16 to +14% (19 values); optical permittivity −6 to −3% (3 values).", "Most alloys' measured values are films' or resonators', and laboratories differ by up to about half, so that error may not all be the method's. Strained films, GaN's piezoelectric constants and hosts other than AlN, GaN and ZnO weren't checked against measurements.", "Against denser k-meshes, in three alloys, the semilocal permittivities, stiffnesses and e33 moved by 0.2% at most, and the shears' e by under 2%.", "In 8 polar cells VASP, along our DFT code's patterns of shifts, differed on average by 12.6% in the ions' part of ε33, 1.2% in e33 and 0.3% in C33.", "In 12 nitride alloys, the standard deviation between two or three quasi-random arrangements was 0 to 8% in e33, 1 to 12% in d33f and 0 to 5% in ε33."], "phases": {"wurtzite": {"static_permittivity_33": {"r²SCAN+rVV10": 14.36, "r²SCAN": 14.44, "PBEsol": 15.58, "LDA": 15.21}, "static_permittivity_11": {"r²SCAN+rVV10": 10.22, "r²SCAN": 10.26, "PBEsol": 10.83, "LDA": 10.59}, "optical_permittivity_33": {"r²SCAN+rVV10": 5.44, "r²SCAN": 5.41, "PBEsol": 6.01, "LDA": 5.92}, "optical_permittivity_11": {"r²SCAN+rVV10": 5.25, "r²SCAN": 5.22, "PBEsol": 5.76, "LDA": 5.69}, "e33_C_per_m2": {"r²SCAN+rVV10": 2.37, "r²SCAN": 2.29, "PBEsol": 2.54, "LDA": 2.65}, "e31_C_per_m2": {"r²SCAN+rVV10": -0.62, "r²SCAN": -0.58, "PBEsol": -0.66, "LDA": -0.71}, "e15_C_per_m2": {"r²SCAN+rVV10": -0.25, "r²SCAN": -0.23, "PBEsol": -0.27, "LDA": -0.29}, "d33f_pm_per_V": {"r²SCAN+rVV10": 9.74, "r²SCAN": 9.39, "PBEsol": 11.56, "LDA": 11.45}, "e31f_C_per_m2": {"r²SCAN+rVV10": -1.8, "r²SCAN": -1.69, "PBEsol": -2.03, "LDA": -2.17}, "thickness_coupling_kt2_percent": {"r²SCAN+rVV10": 15.4, "r²SCAN": 14.4, "PBEsol": 17.6, "LDA": 18.4}, "C33_GPa": {"r²SCAN+rVV10": 243, "r²SCAN": 244, "PBEsol": 220, "LDA": 231}, "C11_GPa": {"r²SCAN+rVV10": 304, "r²SCAN": 303, "PBEsol": 288, "LDA": 303}, "C12_GPa": {"r²SCAN+rVV10": 135, "r²SCAN": 131, "PBEsol": 132, "LDA": 141}, "C13_GPa": {"r²SCAN+rVV10": 121, "r²SCAN": 117, "PBEsol": 119, "LDA": 127}, "C44_GPa": {"r²SCAN+rVV10": 98, "r²SCAN": 98, "PBEsol": 90, "LDA": 94}, "sound_speed_along_c_km_per_s": {"r²SCAN+rVV10": 8.28, "r²SCAN": 8.25, "PBEsol": 7.97, "LDA": 8.11}, "gap_eV": {"r²SCAN+rVV10": 2.14, "r²SCAN": 2.18, "PBEsol": 1.81, "LDA": 1.75, "HSE06": 2.97}, "lattice_constants_A": {"r²SCAN+rVV10": [3.253, 5.012], "r²SCAN": [3.257, 5.025], "PBEsol": [3.257, 5.003], "LDA": [3.232, 4.957]}, "what_explains_them_in_r²SCAN+rVV10": {"c_over_a": 1.541, "mean_u": 0.3919, "least_and_most_buckling_of_a_column_A": [0.31, 0.65], "volume_per_cation_site_A3": 22.96, "density_g_per_cm3": 4.201, "by_element": {"Al": {"coordination": 3.9, "bond_A": 1.907, "bader_charge_e": 2.49, "born_charge_11_33_e": [2.65, 2.79], "shift_against_N_pm_per_MV_per_cm": 0.28, "shift_against_N_pm_per_percent_of_strain": 1.06}, "Zn": {"coordination": 3.9, "bond_A": 2.047, "bader_charge_e": 1.09, "born_charge_11_33_e": [1.86, 1.98], "shift_against_N_pm_per_MV_per_cm": 0.4, "shift_against_N_pm_per_percent_of_strain": 1.19}, "Zr": {"coordination": 4.0, "bond_A": 2.072, "bader_charge_e": 2.3, "born_charge_11_33_e": [3.91, 4.37], "shift_against_N_pm_per_MV_per_cm": 0.63, "shift_against_N_pm_per_percent_of_strain": 2.63}, "N": {"coordination": 3.8, "bond_A": 1.946, "bader_charge_e": -2.23, "born_charge_11_33_e": [-2.72, -2.91]}}, "mean_stress_in_the_plane_GPa": 3.3, "effective_polar_frequency_11_33_per_cm": [571, 454], "ions'_part_of_the_permittivity_33": {"linear": 8.92, "between fields of ±1 MV/cm": 8.91}, "with_the_ions_clamped": {"e33_C_per_m2": -0.56, "C33_GPa": 393}, "ions'_part_of_e33_C_per_m2": {"linear": 2.93, "between strains of ±0.5%": 2.93}}}}, "changes": {"from": "AlN with Zn on 16.7% of the cation sites and Zr on 16.7% of the cation sites, as a (0001) film at 0% biaxial strain", "the wurtzite phase's static permittivity along c": {"r²SCAN+rVV10": 0.56, "r²SCAN": 0.54, "PBEsol": 0.67, "LDA": 0.68, "methods_agree_on_the_sign": "yes"}, "the wurtzite phase's e33, in C/m²": {"r²SCAN+rVV10": 0.28, "r²SCAN": 0.28, "PBEsol": 0.32, "LDA": 0.32, "methods_agree_on_the_sign": "yes"}, "the wurtzite phase's d33 with its plane clamped, in pm/V": {"r²SCAN+rVV10": 1.89, "r²SCAN": 1.83, "PBEsol": 2.38, "LDA": 2.27, "methods_agree_on_the_sign": "yes"}, "the wurtzite phase's thickness coupling kt², in %": {"r²SCAN+rVV10": 3.6, "r²SCAN": 3.4, "PBEsol": 4.2, "LDA": 4.2, "methods_agree_on_the_sign": "yes"}, "the wurtzite phase's C33, in GPa": {"r²SCAN+rVV10": -23, "r²SCAN": -22, "PBEsol": -22, "LDA": -22, "methods_agree_on_the_sign": "yes"}}, "r²SCAN+rVV10_structure_of_the_wurtzite_phase": {"cell_A": [[9.758, 0.0, 0.0], [0.0, 11.268, 0.0], [0.0, 0.0, 10.024]], "fractional_positions": {"Al": "0.9925 0.0097 0.0004; 0.1644 0.2416 0.0025; 0.0019 0.1614 0.2516; 0.9929 0.0067 0.5030; 0.1611 0.2467 0.5041; 0.9983 0.1694 0.7508; 0.1686 0.4081 0.7489; 0.9993 0.6752 0.2593; 0.1629 0.9305 0.2511; 0.9954 0.4972 0.5161; 0.9864 0.6685 0.7475; 0.1636 0.9363 0.7527; 0.3305 0.1659 0.2550; 0.5042 0.4014 0.2507; 0.5055 0.2437 0.5082; 0.3371 0.4917 0.0043; 0.5054 0.7548 0.9911; 0.5018 0.9284 0.2571; 0.5116 0.7567 0.5078; 0.4993 0.9168 0.7492; 0.8312 0.2388 0.9956; 0.6660 0.1575 0.2550; 0.6689 0.9977 0.5009; 0.8324 0.2440 0.5066; 0.6711 0.1590 0.7451; 0.8253 0.4105 0.7487; 0.6591 0.4994 0.9916; 0.8356 0.9257 0.2556; 0.6713 0.4998 0.5112; 0.8307 0.7554 0.5047; 0.6693 0.6687 0.7550; 0.8331 0.9212 0.7517", "Zn": "0.1648 0.4049 0.2537; 0.3400 0.9988 0.0046; 0.3409 0.0089 0.4998; 0.3300 0.1596 0.7435; 0.5034 0.4139 0.7464; 0.3442 0.6650 0.7558; 0.6675 0.9914 0.0011; 0.8255 0.7638 0.9994", "Zr": "0.9995 0.4953 0.9848; 0.1589 0.7638 0.9746; 0.1706 0.7620 0.5128; 0.4996 0.2434 0.9816; 0.3335 0.6695 0.2248; 0.3358 0.4913 0.4941; 0.8368 0.4087 0.2507; 0.6725 0.6714 0.2391", "N": "0.9974 0.0035 0.1924; 0.1620 0.2374 0.1913; 0.9950 0.1681 0.4416; 0.1482 0.4133 0.4552; 0.9967 0.0071 0.6908; 0.1524 0.2524 0.6901; 0.9977 0.1728 0.9418; 0.1808 0.4075 0.9418; 0.9983 0.5167 0.1926; 0.1523 0.7626 0.1971; 0.9942 0.6621 0.4530; 0.1486 0.9255 0.4389; 0.9962 0.4984 0.7099; 0.1528 0.7595 0.7214; 0.9879 0.6660 0.9337; 0.1538 0.9374 0.9401; 0.3332 0.0011 0.2125; 0.5040 0.2415 0.1977; 0.3329 0.1877 0.4425; 0.5224 0.4083 0.4410; 0.3323 0.9846 0.6945; 0.5125 0.2417 0.6953; 0.3200 0.1669 0.9474; 0.4980 0.4251 0.9504; 0.3448 0.4868 0.2009; 0.5050 0.7688 0.1850; 0.3482 0.6746 0.4392; 0.5149 0.9109 0.4424; 0.3214 0.4969 0.6935; 0.5124 0.7509 0.6938; 0.3395 0.6602 0.9793; 0.4989 0.9070 0.9343; 0.6691 0.9990 0.2071; 0.8329 0.2349 0.1890; 0.6705 0.1644 0.4455; 0.8343 0.4149 0.4573; 0.6687 0.9973 0.6896; 0.8332 0.2490 0.6937; 0.6799 0.1619 0.9322; 0.8169 0.4058 0.9457; 0.6596 0.4899 0.1864; 0.8465 0.7620 0.2080; 0.6707 0.6641 0.4480; 0.8358 0.9177 0.4471; 0.6790 0.5078 0.6963; 0.8306 0.7536 0.6931; 0.6602 0.6614 0.9495; 0.8460 0.9248 0.9357"}}, "run_times": ["one phase's search with PET-MAD, and its r²SCAN+rVV10 relaxations in our DFT code, 2 runs (96 atoms): 192 to 258 s each on 8 vCPUs (AMD EPYC).", "one phase's r²SCAN+rVV10 relaxations in our DFT code as a clamped film, with starts and steps from PET-MAD (96 atoms): 627 s on 8 vCPUs (Intel Xeon).", "r²SCAN+rVV10 relaxations and responses to fields and strains, for 1 phase, in our DFT code (96 atoms): 1,558 s on 16 vCPUs (Intel Xeon).", "the phases relaxed again in r²SCAN, in our DFT code, with steps from PET-MAD (96 atoms): 134 s on 8 vCPUs (Intel Xeon).", "r²SCAN relaxations and responses to fields and strains, for 1 phase, in our DFT code (96 atoms): 580 s on 16 vCPUs (Intel Xeon).", "the phases relaxed again in PBEsol, in our DFT code, with steps from PET-MAD (96 atoms): 190 s on 8 vCPUs (Intel Xeon).", "PBEsol relaxations and responses to fields and strains, for 1 phase, in our DFT code (96 atoms): 467 s on 16 vCPUs (AMD EPYC).", "the phases relaxed again in LDA, in our DFT code, with steps from PET-MAD (96 atoms): 91 s on 8 vCPUs (AMD EPYC).", "LDA relaxations and responses to fields and strains, for 1 phase, in our DFT code (96 atoms): 314 s on 16 vCPUs (AMD EPYC).", "HSE06 single points in our DFT code, with a search for lower electronic states (96 atoms): 12 s on one H100."]}